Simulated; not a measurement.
{"formula": "CaY2ScBi4", "space_group": "P2/m", "property": "relaxed structure and formation energy", "method": {"name": "r²SCAN+rVV10", "program": "dft"}, "notes": ["A learned potential took the relaxation's first steps, and DFT finished it. No distortion of lower symmetry was looked for, except any that an order of spins or orbitals brings, so the crystal may be unstable against one.", "The values with spin–orbit coupling rest on a further run, with no atom moved. All the others leave it out.", "The hull is built from a list of measured and predicted phases of these elements, in the same method. Most of those were relaxed by a learned potential and then loosely by DFT, which in a few left the potential's cell as it was.", "In our tests the cohesive energies of 22 transition metals missed by 0.4 eV per atom on average, and a compound carries its elements' errors in proportion.", "Without spin–orbit coupling, which lowers free atoms of Tl, Pb, Bi and Po, the cohesive energy is too high.", "The states at the Fermi level are averaged over about 0.1 eV.", "A label such as Y1 counts that element's sites, in the structure's order.", "Our list of phases has no other structure of this formula, so none was compared."], "structure": {"cell": {"a": 7.621, "b": 4.402, "c": 7.705, "beta": 109.23}, "sites": [["Ca", "1a", 0, 0, 0], ["Y", "1e", 0.5, 0.5, 0], ["Y", "1g", 0.5, 0, 0.5], ["Sc", "1f", 0, 0.5, 0.5], ["Bi", "2m", 0.2412, 0, 0.7383], ["Bi", "2n", 0.2485, 0.5, 0.2594]], "relaxed_in": "r²SCAN+rVV10", "before_relaxation": {"source": "a calculated one from the Alexandria database", "space_group": "P2/m", "cell": {"a": 7.705, "b": 4.421, "c": 7.784, "beta": 109.01}, "sites": [["Ca", "1a", 0, 0, 0], ["Y", "1e", 0.5, 0.5, 0], ["Y", "1g", 0.5, 0, 0.5], ["Sc", "1f", 0, 0.5, 0.5], ["Bi", "2m", 0.241, 0, 0.738], ["Bi", "2n", 0.2485, 0.5, 0.2597]]}}, "values": {"formation_energy_eV_per_atom": -0.971, "energy_above_hull_meV_per_atom": 50, "cohesive_energy_eV_per_atom": 4.13, "band_gap_eV": 0.0, "states_at_fermi_level_per_eV_per_atom": 0.32, "unenhanced_sommerfeld_coefficient_mJ_per_K2_per_mol_of_atoms": 0.76, "density_g_per_cm3": 7.48, "volume_Å3_per_atom": 30.51, "magnetic_order": "none", "formation_energy_with_spin_orbit_eV_per_atom": -0.978, "band_gap_with_spin_orbit_eV": 0.0, "states_at_fermi_level_with_spin_orbit_per_eV_per_atom": 0.27, "dimensions_of_bonding": 3, "is_polar": false, "nearest_neighbours_Å": {"Sc–Bi": 3.06, "Y–Bi": 3.1, "Ca–Bi": 3.14}, "neighbours": {"Ca": "6 Bi (2 at 3.14 and 4 at 3.15 Å) [octahedron]", "Y1": "6 Bi at 3.19 Å [octahedron]", "Y2": "6 Bi (4 at 3.10 and 2 at 3.11 Å) [octahedron]", "Sc": "6 Bi at 3.06 Å [octahedron]", "Bi1": "2 Sc at 3.06 Å, 3 Y (1 at 3.11 and 2 at 3.19 Å) and 1 Ca at 3.14 Å", "Bi2": "1 Sc at 3.06 Å, 3 Y (2 at 3.10 and 1 at 3.19 Å) and 2 Ca at 3.15 Å"}, "lowest_mixture_of_other_formulas": [{"formula": "YBi", "space_group": "Fm-3m", "share_of_atoms": 0.5, "formation_energy_eV_per_atom": -1.141, "structure_is_from": "the Materials Project"}, {"formula": "ScBi", "space_group": "P6_3/mmc", "share_of_atoms": 0.25, "formation_energy_eV_per_atom": -0.864, "structure_is_from": "our own calculations"}, {"formula": "Ca11Bi10", "space_group": "I4/mmm", "share_of_atoms": 0.219, "formation_energy_eV_per_atom": -0.98, "structure_is_from": "the Materials Project"}, {"formula": "CaBi2", "space_group": "Cmcm", "share_of_atoms": 0.031, "formation_energy_eV_per_atom": -0.641, "structure_is_from": "the Materials Project"}], "energy_above_that_mixture_meV_per_atom": 50}, "notes_on_the_results": {"notes": ["The formation energy is relative to fcc Ca, hcp Y (ferromagnetic in r²SCAN+rVV10, unlike the real metal; the moments lower that metal by about 40 meV per Y atom), hcp Sc (ferromagnetic in r²SCAN+rVV10, unlike the real metal; the moments lower that metal by about 40 meV per Sc atom) and rhombohedral Bi.", "No lower state came from starting with parallel spins."], "on_the_method": {"known_error": "On compounds with a large volume per atom in our tests, it missed measured formation enthalpies by 0.06 eV per atom and volumes by 1.7% on average. Its competing phases and elements may have used any of our builds. Put on one zero, their energies agreed within 0.13 meV per atom in nine of ten, but about one magnetic run in fifty ended in another state."}}, "run_times": {"relaxation_and_ground_state": ["The learned potential PET-MAD, first guess at the structure, which DFT may not use (8 atoms): 13 s on 4 vCPUs (AMD EPYC).", "r²SCAN+rVV10 single point, 2 runs (8 atoms): 13 s (140 k-points, light settings) and 15 s (36 k-points, spin-polarised) on 4 vCPUs (AMD EPYC).", "r²SCAN+rVV10 single point, 3 runs (8 atoms): from 8 s to 11 s (both of those: 140 k-points, spin-polarised, light settings) on 16 vCPUs, summing to 30 s.", "r²SCAN+rVV10 relaxation (8 atoms, 144 k-points, 4 steps): 11 s on 16 vCPUs (AMD EPYC).", "r²SCAN+rVV10 single point with band energies (8 atoms, 200 k-points, bands at 269 k-points): 12 s on 16 vCPUs (AMD EPYC).", "r²SCAN+rVV10 single point with density of states (8 atoms, 80 k-points, 640-point k-mesh for the density of states): 9 s on 16 vCPUs (AMD EPYC).", "r²SCAN+rVV10+SOC single point with density of states (8 atoms, 80 k-points, 640-point k-mesh for the density of states): 37 s on 16 vCPUs (AMD EPYC).", "Together these used 29 vCPU-minutes."]}}